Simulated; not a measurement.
{"material": "amorphous Zn₅₉Si₂₁W₂₀ oxide", "nominal_atomic_percent": {"O": 61.69, "Si": 8.05, "W": 7.66, "Zn": 22.61}, "how_its_cells_were_made": "The learned potential PET-MAD-S 1.6 cooled 6 melts of about 101 atoms (starting temperature 2500 to 4100 K) at 56 to 89 K/ps, with its pressure corrected to DFT's, to 45% of their starting temperature, and then to 300 K in a few ps. VASP, in r²SCAN+rVV10 without spin, then relaxed each glass's atoms and volume at 0 K. Springs kept the hot anions from pairing. So fast a quench leaves more disorder than a real glass has, and the composition may really crystallise or unmix.", "cell": "Number 4 of 6. One cell's values scatter about the glass's.", "atoms_in_the_cell": {"O": 63, "Si": 8, "W": 8, "Zn": 23}, "structure": {"method": "A learned potential's quench, last relaxed in r²SCAN+rVV10 by our DFT code.", "cubic_cell_side_angstrom": 10.963, "positions_angstrom": {"O": [[5.48, 7.69, 3.34], [4.17, 8.74, 5.33], [3.18, 4.12, 8.1], [9.64, 1.51, 2.87], [4.49, 2.13, 3.12], [9.86, 0.34, 8.48], [1.37, 6.41, 6.33], [5.85, 8.53, 0.84], [6.16, 0.29, 4.98], [0.14, 3.99, 7.22], [3.81, 10.25, 10.03], [4.91, 2.9, 6.4], [8.23, 7.0, 9.68], [2.34, 2.42, 6.35], [7.5, 7.97, 5.18], [7.13, 6.25, 7.41], [1.73, 5.94, 1.87], [3.09, 1.15, 1.08], [10.93, 0.27, 0.1], [8.0, 7.26, 2.01], [2.97, 0.08, 5.41], [1.03, 3.42, 1.71], [2.92, 7.36, 3.49], [6.79, 2.97, 1.74], [8.75, 4.44, 2.88], [5.99, 0.27, 8.88], [7.88, 1.31, 7.06], [10.8, 7.43, 3.33], [9.56, 2.71, 0.34], [6.56, 5.82, 0.27], [10.42, 8.06, 0.5], [4.24, 6.28, 1.34], [1.8, 9.03, 6.59], [2.0, 4.82, 10.53], [7.49, 4.19, 9.34], [7.82, 9.62, 7.37], [10.33, 8.24, 7.12], [0.37, 10.2, 2.7], [6.29, 5.37, 2.89], [9.15, 10.52, 4.83], [10.46, 5.26, 0.76], [8.22, 1.61, 9.71], [2.65, 7.34, 8.57], [3.74, 1.51, 8.41], [4.16, 10.0, 7.52], [3.98, 9.86, 2.95], [1.51, 1.68, 3.95], [4.6, 3.32, 0.25], [0.14, 6.16, 8.82], [2.27, 9.09, 0.89], [0.73, 9.07, 9.02], [6.67, 3.44, 4.42], [4.6, 5.89, 5.87], [0.49, 2.5, 9.35], [0.63, 4.61, 4.35], [5.07, 5.99, 9.22], [5.76, 0.51, 0.9], [8.43, 10.08, 2.05], [0.44, 0.61, 6.17], [8.24, 9.98, 10.01], [3.45, 4.69, 3.45], [9.35, 5.75, 5.77], [9.4, 2.88, 5.26]], "Si": [[1.75, 1.22, 5.44], [1.05, 4.82, 0.88], [4.13, 8.46, 3.73], [7.17, 3.99, 2.98], [3.22, 9.66, 6.27], [3.2, 6.01, 2.54], [4.37, 0.06, 8.75], [3.6, 2.75, 7.33]], "W": [[0.93, 7.39, 7.78], [6.33, 6.89, 1.69], [4.69, 1.91, 1.34], [6.95, 5.86, 9.15], [10.16, 1.55, 10.04], [9.67, 10.75, 3.11], [7.77, 0.05, 8.46], [10.36, 4.32, 5.67]], "Zn": [[2.03, 3.38, 3.4], [10.1, 3.25, 2.16], [8.67, 7.46, 6.56], [3.99, 5.11, 10.64], [2.43, 8.82, 9.94], [4.21, 9.64, 0.95], [7.57, 3.05, 10.94], [9.54, 1.14, 6.06], [1.61, 10.92, 1.31], [1.02, 6.71, 4.51], [6.57, 2.01, 5.73], [9.95, 6.58, 10.41], [7.19, 9.77, 5.3], [0.18, 10.11, 7.4], [9.59, 6.24, 2.49], [6.07, 6.89, 5.49], [4.55, 0.42, 4.06], [0.8, 8.17, 1.83], [7.13, 10.01, 0.63], [3.89, 5.94, 7.61], [10.13, 9.43, 10.27], [1.32, 4.23, 8.78], [4.88, 4.27, 4.86]]}}, "density": {"method": "The volume that VASP's r²SCAN+rVV10 gave after the learned potential's quench.", "known_error": "It was 4% from the measured density (root mean square) in 45 oxide glasses and dense films.", "g_per_cm3": 5.3}, "thermal_conductivity": {"method": "Calculated by the harmonic theory of Allen and Feldman, in r²SCAN+rVV10 without spin, by our plane-wave PAW DFT code. That relaxed the cell's atoms again at its volume, to 0.003 eV/Å, and found its force constants by perturbation theory, at 500 eV and Γ. They were interpolated to 4×4×4 wavevectors, with the long-ranged forces of the Born charges. A mode's diffusivity sums its couplings to the others by the heat flux, and we gave that sum's delta function a Gaussian's standard deviation of 1 meV, which is four spacings of the lower half of the modes. The modes have Bose–Einstein statistics, and the structure is frozen at every temperature. Anharmonicity, the long free paths of sound waves, any electrons' heat and a film's interfaces are left out.", "known_error": "It usually reads low, and it failed its check on films. For about 55 bulk oxide glasses at room temperature, it gave a median 0.8 of the measured value, and 0.65 to 1.1 for eight in ten. About a quarter of those were measured as diffusivities, which we multiplied by our own heat capacities. For 19 oxide and nitride films the median was 0.8 too, but that range was 0.5 to 1.6, and it predicted the changes between one laboratory's films no better than assuming none. In–Zn and In–Ga–Zn oxides read 0.45 to 0.75, and no oxide of Hf or Zr could be checked. Other temperatures are nearly unchecked, and the cold values can be much lower still, as Si₃N₄'s was at 100 K.", "at_300_k_w_per_m_k": 0.616, "along_x_y_and_z_at_300_k_w_per_m_k": [0.628, 0.613, 0.608], "by_temperature_w_per_m_k": {"100 K": 0.382, "150 K": 0.48, "200 K": 0.543, "250 K": 0.585, "300 K": 0.616, "400 K": 0.657, "500 K": 0.682, "600 K": 0.697}}, "dielectric_response": {"method": "Perturbation theory in r²SCAN+rVV10 by our DFT code, on a shifted 2×2×2 mesh, with the ions' part from the harmonic modes at Γ. One soft mode can dominate that part in a cell.", "known_error": "These weren't themselves checked against measurements. In 356 oxide cells both constants were a median 2% above those of a method in VASP, whose static constant erred by about 25% against measured oxides. That one was 1.6 to 1.8 times too high for five of nine films with much La or Zr, and only 0.4 to 0.6 of the four highest measured constants, those of Nb₂O₅, SrTa₂O₆, LaLuO₃ and a bismuth borate.", "electronic_dielectric_constant": 3.51, "static_dielectric_constant": 10.7, "mean_born_charges_e": {"O": -1.89, "Si": 3.37, "W": 5.04, "Zn": 2.25}}, "run_times": ["r²SCAN+rVV10 relaxation, perturbation theory with a field and Allen–Feldman sums in our DFT code (102 atoms): 551 s on 16 vCPUs (AMD EPYC)."]}